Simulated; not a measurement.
{"formula": "EuRu2GeAs", "space_group": "I4mm", "property": "Mössbauer parameters", "of": {"nucleus": "99Ru"}, "method": {"name": "r²SCAN", "program": "dft", "known_error": "In our tests its isomer shifts missed 11 measured ones by 0.06 mm/s on average, of a range of 1.9."}, "notes": ["The parameters are for atoms at rest. Velocities are for the γ ray of 89.4 keV. The coupling is eQVzz, for the excited level's tabulated quadrupole moment Q of +231 mb (Stone, IAEA, INDC(NDS)-0833, 2021).", "The hyperfine field rests on the calculated magnetic order, leaves out its orbital and dipolar parts, which can be as large, and isn't given as a value. In our tests on two oxides, with parallel spins, it was 0.9 and 2.9 times the measured one.", "The isomer shift is against Ru metal, from the density at the nucleus by a straight line that is fitted to the measured shifts of 11 sites. Four of those are complex ions, which we calculated in salts of our own choice. We haven't compared this nucleus's calculated couplings with measured ones.", "Spin–orbit coupling is left out, which can move the gradients at and beside Eu. In our tests it moved some heavy elements' by next to nothing, and Bi's in Bi₂Se₃ by over half.", "The gradients are those of the magnetic state, whose order, uneven filling of the orbitals or slight distortion can give a site a gradient or an asymmetry that the structure's symmetry forbids.", "The remaining notes are on the crystal's structure and ground state.", "r²SCAN puts Eu's filled 4f levels too high, which narrows the gap of a compound of divalent Eu or closes it, and its volume can be 5% too small. It also binds trivalent Eu too weakly, by about 0.6 eV for each Eu atom beyond its usual error, in our test against measurement.", "r²SCAN can choose the wrong magnetic order in a metal."], "caution": "The crystal's structure or ground state is in some doubt; see the notes after the results.", "structure": {"cell": {"a": 4.231, "c": 10.294}, "sites": [["Eu", "2a", 0, 0, 0], ["Ru", "4b", 0, 0.5, 0.2479], ["Ge", "2a", 0, 0, 0.364], ["As", "2a", 0, 0, 0.6343]], "relaxed_in": "r²SCAN", "starting_structure": "a calculated one from the Open Quantum Materials Database"}, "values": {"sites": {"Ru": {"isomer_shift_mm_per_s": -0.52, "quadrupole_coupling_mm_per_s": 0.24, "Vzz_1e21_V_per_m2": 3.04, "asymmetry": 0.31, "Vzz_axis": "along c", "contact_hyperfine_field_T": null}}}, "ground_state": {"method": "r²SCAN", "program": "dft", "energy_above_hull_meV_per_atom": 0, "magnetic_order": "ferromagnetic", "kind_of_order_is_decided_in_this_method": false}, "notes_on_the_results": {"notes": ["At Ru the calculation gives a contact hyperfine field of −1.3 T, counted as positive along the crystal's net spin moment.", "By Löwdin's projections, Ru's d orbitals hold 7.52 electrons, and dxy + dx²−y² − (dxz + dyz)/2 − dz² is −0.19, with z along the axis of Vzz. These counts move charge from anions to cations, so they compare only between sites with like neighbours, and to about 0.03 electron. A positive imbalance makes Vzz more positive, but uneven p orbitals, which aren't counted, often outweigh it.", "The remaining notes are on the crystal's structure and ground state.", "The magnetic order is undecided, since the lowest states are too close to rank with confidence."]}, "run_times": {"this_property": ["r²SCAN single point with electric field gradients (5 atoms, 4,608 k-points, spin-polarised): 47 s on 16 vCPUs (AMD EPYC).", "r²SCAN single point with electric field gradients (5 atoms, 2,025 k-points, spin-polarised): 71 s on 4 vCPUs (AMD EPYC).", "r²SCAN single point (5 atoms, 12×12×12 k-mesh, spin-polarised): 75 s on 4 vCPUs (AMD EPYC).", "Together these used 22 vCPU-minutes."]}}